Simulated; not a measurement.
{"film": "amorphous In–Ga–Zn oxide (In:Ga:Zn = 5:1:6)", "defect": "one added H", "method": "Plane-wave PAW DFT in VASP 6.6.1, with the potentials In_d, Ga_d_GW, Zn, O and H, at 450 eV, in a periodic amorphous cell of about 72 metal atoms, made self-consistent at the one k-point (¼, ¼, ¼). Each run begins with a rough one in PBEsol, which in a charged cell gives a BRMIX warning, as it starts from neutral atoms. Every run is a single point at a structure that r²SCAN relaxed in our DFT code, in a cell that a learned potential had quenched. A defect's structure is a minimum from a search about one site. It needn't be the lowest there, nor its charge the stable one. The cell has one defect for about 100 O, and a uniform background cancels any charge. Its O are matched to the perfect film's by the least movement, which also names any vacant site, and a distance from the defect is from the nearest of that site and its H. r²SCAN and LAK are meta-GGAs, and HSE06 is a screened hybrid. A shift is a core electron's binding energy, as XPS sees it, less its element's mean in the perfect cell. An initial-state shift has no hole, and is that of the depth of r²SCAN's 1s level, for the metals too. A shift with the hole comes from the cost in total energy of taking an electron from one atom's O 1s, In 3d, Ga 2p or Zn 2p shell and out of the cell, while the valence electrons relax, without spin, and the atoms and the other core electrons are held. That cost less the 1s level's depth is set against its mean over eight O, or two atoms of that metal, drawn at random from the perfect cell, and the difference is added to the initial-state shift. A defect's cell is aligned with the perfect one on the levels of the half of the atoms that lie furthest from the defect. The atoms described are any hydroxyl's O, the nearest metal to any H on metal and, where electrons are trapped, the nearby metal or pair of metals whose spheres gain most s electrons in r²SCAN. Beside an H, those must also match the metals that hold the electrons in our DFT code. If that leaves no O or no metal, the most changed one is added, which is that within 4 Å whose 1s level the defect moves most, up or down. In, Ga and Zn count as bonded to O within 2.65, 2.35 and 2.5 Å, and to H within 2.45, 2.2 and 2.25, and H to O within 1.3.", "film's_making": "The film is modelled by 7 cubic, periodic and stoichiometric cells of 162 atoms, with no surface and no hydrogen of their own. A learned potential cooled each from a melt, at 10 K/ps from 1,900 to 700 K, at no pressure. 1 more of this film's cells was dropped for beginning to crystallise. r²SCAN relaxed the cells to zero pressure, though a cube keeps a shear stress of about 1 GPa, and aged them: it put a vacancy (neutral, and +2) or a proton at each O, or a hydride beside each metal atom, relaxed, undid that and relaxed again, and kept any form that was over 0.04 eV lower with no O–O or metal–metal bond. A wider search can still find lower ones. A sputtered or ALD film isn't made so, and its structure may differ.", "known_errors": "An initial-state shift can have the wrong sign beside a defect: in our first 450 or so defects, r²SCAN's hole added 0.4 to 1.0 eV at a hydroxyl, and took 0.3 to 1.0 eV from a metal with trapped electrons, 0.2 ± 0.1 from a hydride's metal and 0.1 ± 0.2 from an O beside a vacancy. Beside a charged defect that was alone, with no free carriers, the shifts would be roughly 0.2 eV higher for each positive charge and lower for each negative one, which can be 100% of them, and that isn't added. The few drawn atoms leave the zero of the shifts with a hole unsure by about 0.04 eV, or 8% of a shift of 0.5 eV. In five defects' cells, a cutoff of 600 eV or four k-points moved r²SCAN's shifts by at most 0.01 eV, or 2% of their mean size. Between gases, such shifts were within about 5% of those of PySCF with all electrons, though each metal had only two or three gases. No larger cell was tried, and no second code has repeated a film.", "lab_check": "Against hydroxyls' measured O 1s shifts in eight crystalline hydroxides and oxyhydroxides, r²SCAN's were 14% (0.16 eV) off on average, mostly too small, which passes our bar of 25%. LAK's and HSE06's were 12% off. In amorphous InGaZnO₄, ZnGa₂O₄ and ZnAl₂O₄, seven separations of O 1s from a metal's line, less the same in that metal's own oxide, were 92% (0.23 eV) off in r²SCAN, which misses that bar, though the sources themselves scatter by 0.1 to 0.3 eV. The shifts of metal–metal bonds in GaSe and InSe had the right sign and were 33% too small, but are too few for a test. No shift at a vacancy or a hydride was checked.", "series": "XPS shifts: added H atoms in amorphous In–Ga–Zn oxide (In:Ga:Zn = 5:1:6)", "cell": {"name": "cell 5, site 156", "atoms_with_no_defect": "In30 Ga6 Zn36 O90", "side_Å": 12.78, "film's_density_g/cm³": 6.14}, "charge": "−1", "hydrogen_is": "a hydroxyl", "atoms_within_4_Å_of_the_defect_or_described_below,_by_their_numbers_in_this_cell,_xyz_in_Å": "H 162: 0.00 0.00 0.00; O 99: -0.35 0.62 -0.73; O 94: 0.50 -0.74 1.22; Zn 59: -0.56 2.04 0.76; Zn 61: 2.27 -0.17 0.74; In 7: -0.67 -1.00 -2.22; Zn 51: -2.64 0.01 0.57; In 5: 0.16 -2.65 0.65; O 80: -2.17 -1.51 -0.72; O 83: 0.76 -2.30 -1.32; In 13: 1.41 1.61 -1.92; O 93: 2.79 0.07 -1.14; O 126: 1.01 2.94 -0.15; O 100: 0.00 1.73 2.60; In 3: -0.31 -0.39 3.13; O 95: -2.32 -0.42 2.45; O 89: 1.07 -0.09 -3.32; Zn 64: 2.33 -1.42 -2.44; O 156: 2.95 1.49 1.59; O 96: -2.60 2.10 1.61; O 144: -2.18 -0.03 -3.34; O 85: -0.01 2.72 -2.92; In 20: -1.41 3.43 -1.54", "about_this_form": ["A wider search in r²SCAN has since found a lower form at this site and charge.", "In r²SCAN this form's highest filled level lies over the conduction edge or within 0.3 eV of it, so in a larger cell the band may take its electrons.", "Its H is bonded as at charge +1, and metals nearby trap the two further electrons. Except in Ga-rich films with no In, such forms nearly always lie over their site's form at +1 in HSE06, even with the Fermi level at the conduction edge."], "atoms": [{"line": "O 1s of atom 99", "is": "a hydroxyl's O", "neighbours_(and_how_many_O_each_metal_has)": "Zn at 2.07 Å (4 O), In at 2.22 Å (6 O), In at 2.35 Å (6 O); H at 1.016 Å", "from_the_defect_Å": 1.02, "in_the_perfect_film": "Zn at 2.00 Å (5 O), In at 2.11 Å (6 O), In at 2.15 Å (5 O), In at 2.28 Å (6 O)", "moved_from_there_Å": 0.55, "initial-state_shift_in_r²SCAN_eV": 0.69, "of_which_the_change_from_the_perfect_film_eV": 1.07, "shift_with_the_hole_eV": {"r²SCAN": 1.11, "LAK": 1.22, "HSE06": 1.11}}, {"line": "In 3d of atom 20", "is": "a metal with a share of the trapped electrons", "neighbours": "O at 2.09, 2.10 and 2.17 Å; nearest metal Zn at 2.82 Å", "from_the_defect_Å": 4.02, "in_the_perfect_film": "O at 2.07, 2.16, 2.16, 2.26, 2.28 and 2.32 Å; nearest metal Zn at 2.90 Å", "moved_from_there_Å": 0.56, "s_electrons_gained_in_r²SCAN": 0.21, "initial-state_shift_in_r²SCAN_eV": 0.04, "of_which_the_change_from_the_perfect_film_eV": 0.14, "shift_with_the_hole_eV": {"r²SCAN": -0.62, "LAK": -0.66, "HSE06": -0.66}}], "other_atoms_within_4_Å": {"columns": "the atom (and its neighbours), its distance from the defect in Å, its initial-state shift in r²SCAN, and the change in that from the perfect film, in eV", "rows": ["O 94 (In2Zn, was In2Zn2) 1.51 0.26 0.18", "Zn 59 (4 O, was 5 O) 2.25 0.81 0.74", "Zn 61 (4 O) 2.40 -0.19 -0.11", "In 7 (6 O) 2.52 -0.33 0.25", "Zn 51 (4 O) 2.70 0.55 0.12", "In 5 (4 O, was 5 O) 2.74 0.43 0.26", "O 80 (InZn3, was In2Zn2) 2.75 -0.06 0.07", "O 83 (In2Zn2) 2.76 -0.22 0.20", "In 13 (6 O, was 5 O) 2.88 -0.04 0.12", "O 93 (In2Zn2) 3.01 0.01 -0.02", "O 126 (InZn3) 3.11 -0.17 0.09", "O 100 (InZn3) 3.12 -0.07 -0.19", "In 3 (5 O) 3.17 0.16 -0.15", "O 95 (InGaZn, was InGaZn2) 3.40 0.37 -0.52", "O 89 (In3Zn) 3.49 0.12 0.07", "Zn 64 (5 O) 3.65 -0.16 0.15", "O 156 (Zn4) 3.66 -0.30 -0.17", "O 96 (InZn4, was In2Zn2) 3.71 -0.01 -0.28", "O 144 (InGaZn2) 3.99 -0.12 0.01", "O 85 (In3) 3.99 -0.39 0.26"]}, "initial-state_shifts_in_r²SCAN_of_the_cell's_89_O_other_than_a_hydroxyl's": {"mean_change_from_the_perfect_film_of_the_12_within_4_Å_eV": -0.03, "greatest_eV": {"here": 0.94, "at_the_same_sites_in_the_perfect_film": 0.98}, "number_over_+0.8_eV": {"here": 3, "at_the_same_sites_in_the_perfect_film": 3}}, "rough_addition_to_the_shifts_beside_the_defect_if_it_were_alone,_with_no_background_or_free_carriers,_as_a_point_charge_in_the_film's_calculated_static_permittivity_eV": -0.2, "mean_seconds_for_one_hole_on_16_vCPUs,_with_the_last_two_starting_from_r²SCAN's_orbitals": {"the start in PBEsol": 204, "r²SCAN": 369, "LAK": 537, "HSE06": 2563}, "run_times": ["r²SCAN ground state, with core levels and field gradients, in VASP, 2 runs (162 to 163 atoms): 504 to 584 s each on 16 vCPUs (AMD EPYC, Intel Xeon).", "single points with a core hole in r²SCAN, then LAK, then HSE06, in VASP, 2 runs (163 atoms): 3,510 to 3,840 s each on 16 vCPUs (AMD EPYC).", "LAK ground state, with core levels and field gradients, in VASP (163 atoms): 916 s on 16 vCPUs (AMD EPYC).", "HSE06 ground state, with core levels and field gradients, in VASP (163 atoms): 2,771 s on 16 vCPUs (Intel Xeon)."]}